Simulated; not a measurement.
{"material": "amorphous SiO₂/largely crystalline HfO₂ with an oxide layer of 50% Al and 50% Ra", "family": "dipole layers between amorphous silica and largely crystalline hafnia", "design": {"dopant": "Ra", "codopant": "Al", "share": 50}, "added_cations_1e14_per_cm2": {"Al": 3.63, "Ra": 3.63}, "method": "Learned potentials made this structure. NEP89 quenched the two films, and PET-MAD relaxed them, and then, with every mass set to 25 u, melted the middle of the stack at 5000 K, held it at 3200 K for 4.5 ps, cooled it to 1400 K in 9 ps and then to 100 K, and relaxed it. r²SCAN at 500 eV (PAW, Γ point, dipole correction) then relaxed it for up to 12 steps, towards 0.12 eV/Å. Atoms tagged 0 stayed where the potentials put them, and those tagged 2 moved as one body. The undoped stacks' and crystalline oxides' values were calculated beforehand in the DFT code, with the same PAW files. A threshold shift is the vacuum step of a blank, which is the same stack with a layer of HfO₂, less this stack's.", "check_against_measurements": "This method missed its check: for six elements, differences between mean shifts were 0.32 V off, where 0.25 was allowed and predicting no change gives 0.44. That supports a large change's direction, and not its size. The other quantities are unchecked. Measured with Al alone, in other stacks: +40 mV for each 10¹⁴/cm² (Suarez-Segovia et al., IEEE Electron Device Letters), and +0.12 V for 0.56 nm of its oxide (Zheng et al., IEEE Transactions on Electron Devices, 2022). No measured shift was compared for Ra.", "limits": "There is no silicon channel, gate metal or fixed charge, and the layer was put at the interface by hand. The potentials have no explicit long-range electrostatics. PET-MAD's energies favour large dipoles more than r²SCAN's do, so it probably exaggerates differences between layers. The slab's free faces can set its gap. The melt's height is fixed by an assumed volume for each oxide, which the added thickness mostly repeats.", "note": "This is one small glass. Its step scatters from glass to glass by 0.6 to 1.2 V, depending on the layer, so only the mean of many is a prediction. A state's shares are as the DFT code divides it among the atoms, and another division would give other shares.", "zero_of_the_shifts": "The blank only adds HfO₂ to HfO₂, which should shift nothing, yet its vacuum step lies 0.26 ± 0.05 V from that of the stack with no layer, for an unknown cause. So the zero of these shifts is unsure by about that much, and those from the blank were mostly more negative than the measured ones.", "threshold_shift_of_all_cells_V": {"mean": -0.494, "standard_error": 0.077, "cells": 127, "mean_from_the_stack_with_no_layer": -0.227}, "r2SCAN": {"vacuum_step_hafnia_less_silica_eV": -0.202, "slab_gap_eV": 4.008, "highest_filled_state_shares": {"O": 0.94, "Si": 0.0, "Hf": 0.06, "Al": 0.0, "Ra": 0.0}, "lowest_empty_state_shares": {"O": 0.55, "Si": 0.03, "Hf": 0.08, "Al": 0.02, "Ra": 0.32}, "threshold_shift_V": -0.252, "largest_force_left_eV_per_angstrom": 0.056, "dopants": {"Al": {"effective_coordination_number": 4.16, "oxygen_bond_angstrom": 1.773, "share_of_its_oxygens_on_Si": 0.59, "share_of_its_oxygens_on_Hf": 0.47}, "Ra": {"effective_coordination_number": 6.7, "oxygen_bond_angstrom": 2.848, "share_of_its_oxygens_on_Si": 0.61, "share_of_its_oxygens_on_Hf": 0.57}}, "Si_O_Si_bridges": 41, "oxygens_on_one_Si": 14, "O_O_bonds": 0}, "structure_from_the_learned_potentials": {"cell_angstrom": [10.5, 10.5, 29.0], "elements": "O O Si Si Si O O O Si O O Si O O Si O Si O Si Si O O O O O Si O Si O O O O Si O Si Si O O Si O O O O Si O O O O O O Si O O Si O O O O O O Si O Si O Si Si O O O Si Si O O O O O O O Hf O O Hf O Hf O Hf Hf O Hf O Hf Hf O O Hf O O O Hf O O O O O O Hf O O Hf O O Hf O O Hf O Hf O Hf O Hf Hf Hf O Hf O Hf O O O Hf O O O O O O O O O Hf O O Hf O O O Al O O O Al O Al O Ra Ra O Ra O Ra Al", "tags": "111000111001100110111010000111100000001000100111101011110011111010111000221111211121221112211211222122211221112111112111122122111212121122111112111111111111111111", "positions_angstrom": [[2.37, 1.432, 14.628], [10.32, 1.029, 9.431], [0.92, 6.612, 11.138], [5.177, 0.056, 6.809], [10.236, 8.836, 7.195], [8.065, 0.122, 8.508], [0.712, 0.399, 12.183], [2.023, 10.124, 10.108], [7.63, 1.849, 11.739], [1.141, 4.42, 7.588], [4.697, 5.555, 5.628], [0.318, 1.921, 11.558], [7.568, 0.761, 12.917], [2.021, 5.082, 5.224], [1.091, 3.98, 6.022], [1.056, 8.181, 11.639], [4.626, 10.13, 12.285], [6.965, 6.523, 6.772], [9.253, 10.286, 9.522], [4.694, 4.012, 9.224], [1.396, 6.354, 9.592], [5.476, 10.496, 8.372], [8.115, 6.78, 9.241], [4.266, 1.364, 6.41], [8.49, 2.088, 6.779], [3.159, 6.142, 5.754], [2.283, 10.496, 5.438], [5.458, 1.028, 9.636], [1.701, 5.734, 12.268], [1.544, 2.224, 10.469], [5.237, 4.422, 10.701], [9.384, 10.019, 6.399], [2.674, 8.983, 5.952], [4.204, 9.258, 6.53], [2.622, 1.268, 6.422], [8.585, 3.684, 6.435], [8.774, 4.814, 7.616], [2.877, 6.382, 7.341], [1.456, 0.976, 9.404], [6.706, 0.15, 6.203], [2.934, 7.616, 5.07], [1.292, 8.655, 6.784], [0.446, 9.544, 15.48], [8.154, 0.487, 6.93], [1.854, 2.555, 5.844], [8.716, 9.982, 10.963], [3.178, 4.53, 9.143], [3.1, 9.502, 12.48], [6.886, 3.131, 12.465], [9.471, 7.399, 7.002], [3.599, 2.09, 13.772], [7.084, 4.106, 5.845], [7.908, 7.78, 11.893], [9.298, 9.591, 15.509], [6.826, 1.552, 10.36], [4.616, 0.93, 13.307], [10.009, 3.853, 5.589], [5.543, 4.683, 7.992], [5.891, 9.261, 12.73], [9.856, 6.211, 11.176], [8.309, 6.628, 10.861], [4.671, 0.213, 10.788], [1.697, 9.679, 11.625], [2.164, 1.002, 7.982], [6.176, 4.529, 12.0], [2.068, 5.464, 8.405], [1.709, 4.221, 14.804], [4.711, 2.387, 9.147], [9.195, 2.188, 11.431], [8.352, 6.4, 7.634], [6.032, 5.204, 6.518], [10.206, 9.215, 8.775], [9.468, 3.314, 22.285], [1.962, 10.175, 21.666], [10.214, 1.723, 20.121], [2.651, 5.012, 19.987], [9.438, 3.502, 18.368], [3.303, 8.959, 16.332], [3.404, 8.575, 22.115], [8.751, 8.386, 16.474], [7.662, 4.584, 20.338], [9.089, 8.131, 18.458], [10.046, 8.659, 23.93], [6.068, 3.589, 21.195], [1.992, 1.58, 23.591], [3.173, 1.539, 21.928], [3.808, 1.288, 18.783], [5.135, 5.608, 21.09], [7.456, 4.302, 17.605], [4.222, 3.357, 22.081], [8.779, 1.396, 22.081], [0.73, 10.372, 19.942], [2.536, 6.855, 18.041], [6.903, 4.731, 22.826], [6.059, 10.402, 20.98], [3.869, 5.149, 16.207], [9.859, 7.009, 22.044], [7.305, 7.722, 23.856], [6.03, 6.595, 22.905], [4.953, 10.045, 19.048], [9.973, 10.15, 21.79], [1.597, 3.531, 21.792], [2.073, 8.627, 23.745], [6.948, 2.17, 22.177], [1.079, 1.804, 16.851], [0.719, 6.901, 23.505], [1.816, 6.791, 21.806], [2.263, 1.688, 20.055], [3.899, 5.261, 18.296], [10.492, 6.633, 18.026], [1.985, 5.006, 23.814], [2.022, 0.09, 16.265], [1.364, 4.278, 17.774], [9.766, 10.182, 18.448], [8.767, 1.444, 18.48], [2.944, 8.21, 20.167], [8.812, 5.219, 22.046], [7.226, 2.286, 17.486], [0.888, 3.482, 19.785], [6.598, 4.575, 15.84], [1.309, 6.736, 19.732], [3.116, 5.152, 22.106], [0.604, 3.363, 23.486], [7.914, 6.28, 18.214], [8.475, 8.518, 22.451], [9.988, 1.398, 23.773], [3.725, 8.555, 18.32], [10.497, 5.15, 20.297], [7.684, 0.9, 20.007], [7.472, 10.312, 22.449], [2.544, 3.111, 16.345], [10.009, 5.189, 23.826], [2.215, 10.215, 18.408], [5.489, 8.367, 21.668], [7.559, 6.859, 21.519], [0.182, 8.401, 19.844], [4.034, 6.742, 23.166], [4.4, 10.499, 22.353], [5.788, 4.635, 18.712], [7.539, 8.48, 19.64], [6.595, 6.52, 19.743], [5.01, 1.721, 20.367], [3.649, 3.215, 18.117], [0.78, 10.248, 23.379], [9.214, 4.858, 16.146], [0.56, 3.055, 12.682], [4.399, 2.895, 14.983], [1.856, 4.154, 13.005], [8.632, 9.205, 14.072], [5.484, 5.122, 13.376], [8.762, 0.508, 16.125], [10.231, 4.958, 17.552], [5.067, 7.077, 18.474], [5.082, 4.525, 15.02], [3.262, 3.176, 12.671], [1.872, 6.965, 15.246], [6.11, 0.505, 15.595], [7.45, 5.399, 11.515], [7.866, 6.569, 14.447], [3.751, 1.136, 16.774], [9.617, 2.608, 14.776], [7.777, 9.494, 12.423]]}, "structure_after_r2SCAN": {"cell_angstrom": [10.5, 10.5, 29.0], "elements": "O O Si Si Si O O O Si O O Si O O Si O Si O Si Si O O O O O Si O Si O O O O Si O Si Si O O Si O O O O Si O O O O O O Si O O Si O O O O O O Si O Si O Si Si O O O Si Si O O O O O O O Hf O O Hf O Hf O Hf Hf O Hf O Hf Hf O O Hf O O O Hf O O O O O O Hf O O Hf O O Hf O O Hf O Hf O Hf O Hf Hf Hf O Hf O Hf O O O Hf O O O O O O O O O Hf O O Hf O O O Al O O O Al O Al O Ra Ra O Ra O Ra Al", "tags": "111000111001100110111010000111100000001000100111101011110011111010111000221111211121221112211211222122211221112111112111122122111212121122111112111111111111111111", "positions_angstrom": [[2.474, 1.721, 14.457], [10.321, 1.083, 9.264], [0.984, 6.743, 11.069], [5.177, 0.056, 6.809], [10.236, 8.836, 7.195], [8.065, 0.122, 8.508], [0.796, 0.512, 12.176], [2.078, 10.244, 10.105], [7.671, 1.924, 11.618], [1.141, 4.42, 7.588], [4.697, 5.555, 5.628], [0.383, 2.034, 11.596], [7.522, 0.848, 12.787], [2.021, 5.082, 5.224], [1.091, 3.98, 6.022], [1.142, 8.298, 11.586], [4.721, 10.179, 12.322], [6.965, 6.523, 6.772], [9.297, 10.34, 9.48], [4.693, 4.032, 9.226], [1.398, 6.43, 9.518], [5.476, 10.496, 8.372], [8.138, 6.844, 9.203], [4.266, 1.364, 6.41], [8.49, 2.088, 6.779], [3.159, 6.142, 5.754], [2.283, 10.496, 5.438], [5.495, 1.053, 9.618], [1.805, 5.851, 12.137], [1.499, 2.315, 10.41], [5.316, 4.542, 10.624], [9.384, 10.019, 6.399], [2.674, 8.983, 5.952], [4.204, 9.258, 6.53], [2.622, 1.268, 6.422], [8.585, 3.684, 6.435], [8.774, 4.814, 7.616], [2.877, 6.382, 7.341], [1.438, 1.05, 9.382], [6.706, 0.15, 6.203], [2.934, 7.616, 5.07], [1.292, 8.655, 6.784], [0.703, 9.7, 15.256], [8.154, 0.487, 6.93], [1.854, 2.555, 5.844], [8.817, 10.085, 10.941], [3.171, 4.54, 9.156], [3.173, 9.593, 12.475], [6.94, 3.217, 12.337], [9.471, 7.399, 7.002], [3.753, 2.276, 13.597], [7.084, 4.106, 5.845], [7.866, 7.893, 11.797], [9.576, 9.9, 15.272], [6.894, 1.646, 10.226], [4.707, 1.035, 13.24], [10.009, 3.853, 5.589], [5.543, 4.683, 7.992], [5.948, 9.306, 12.871], [9.92, 6.4, 11.164], [8.369, 6.738, 10.818], [4.838, 0.176, 10.798], [1.774, 9.792, 11.62], [2.164, 1.002, 7.982], [6.301, 4.654, 11.881], [2.068, 5.464, 8.405], [1.907, 4.494, 14.616], [4.69, 2.4, 9.184], [9.258, 2.253, 11.405], [8.352, 6.4, 7.634], [6.032, 5.204, 6.518], [10.206, 9.215, 8.775], [9.877, 3.558, 21.9], [2.371, 10.419, 21.281], [10.621, 1.99, 19.767], [3.03, 5.297, 19.622], [9.847, 3.807, 18.045], [3.62, 9.282, 15.956], [3.814, 8.819, 21.73], [8.873, 8.819, 16.296], [8.034, 4.784, 19.9], [9.398, 8.434, 18.205], [10.456, 8.903, 23.544], [6.475, 3.807, 20.823], [2.402, 1.824, 23.206], [3.583, 1.782, 21.543], [4.191, 1.577, 18.415], [5.522, 5.875, 20.751], [7.816, 4.592, 17.46], [4.631, 3.601, 21.696], [9.188, 1.64, 21.695], [1.102, 10.636, 19.595], [2.85, 7.16, 17.664], [7.312, 4.975, 22.44], [6.543, 10.607, 20.504], [4.16, 5.475, 15.869], [10.268, 7.253, 21.659], [7.714, 7.966, 23.471], [6.439, 6.839, 22.519], [5.351, 10.321, 18.553], [10.382, 10.394, 21.404], [2.006, 3.775, 21.406], [2.483, 8.87, 23.36], [7.383, 2.434, 21.81], [1.368, 2.037, 16.839], [1.128, 7.145, 23.12], [2.225, 7.034, 21.421], [2.669, 1.953, 19.696], [4.206, 5.555, 17.904], [10.782, 6.935, 17.72], [2.394, 5.25, 23.429], [2.242, 0.336, 16.031], [1.718, 4.634, 17.45], [10.159, 10.427, 18.105], [9.239, 1.74, 18.05], [3.348, 8.451, 19.801], [9.221, 5.462, 21.661], [7.626, 2.587, 17.207], [1.276, 3.737, 19.412], [6.871, 4.744, 15.647], [1.663, 7.009, 19.372], [3.525, 5.395, 21.72], [1.014, 3.607, 23.1], [8.194, 6.66, 17.966], [8.884, 8.762, 22.066], [10.398, 1.642, 23.388], [4.038, 8.843, 17.927], [10.883, 5.398, 19.962], [8.141, 1.18, 19.608], [7.881, 10.556, 22.064], [2.724, 3.347, 16.086], [10.418, 5.433, 23.441], [2.575, 10.433, 18.108], [5.898, 8.61, 21.282], [7.974, 7.098, 21.116], [0.547, 8.669, 19.536], [4.444, 6.986, 22.781], [4.809, 10.743, 21.968], [6.077, 4.968, 18.415], [7.838, 8.925, 19.421], [6.831, 6.878, 19.425], [5.458, 1.962, 19.965], [3.987, 3.499, 17.762], [1.19, 10.492, 22.994], [9.435, 5.239, 15.92], [0.617, 3.215, 12.647], [4.592, 3.128, 14.72], [1.973, 4.272, 12.871], [8.861, 9.441, 13.878], [5.669, 5.328, 13.216], [9.143, 0.881, 15.807], [10.578, 5.269, 17.208], [5.41, 7.392, 18.046], [5.351, 4.694, 14.838], [3.348, 3.275, 12.434], [2.229, 7.221, 14.863], [6.328, 0.524, 15.448], [7.626, 5.422, 11.402], [7.855, 6.97, 14.491], [3.997, 1.391, 16.439], [9.195, 3.12, 14.418], [7.859, 9.6, 12.362]]}, "run_times": ["melt and quench of 2 cells with the learned potential PET-MAD, 64 runs (162 atoms): 1,942 to 4,843 s each on 4 vCPUs (AMD EPYC, Intel Xeon).", "r²SCAN relaxation, 128 runs (162 atoms): 213 to 3,487 s each on 16 vCPUs (AMD EPYC, Intel Xeon).", "HSE06 single point, 4 runs (162 atoms): 489 to 642 s each on 16 vCPUs (AMD EPYC)."]}